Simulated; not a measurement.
{"formula": "La2O2Te", "space_group": "I4/mmm", "property": "point defect", "of": {"defect": "Mn on La's site"}, "method": {"name": "r²SCAN supercell at one k-point, searched from several starting structures in PBEsol, corrected for its size, and set against HSE06's band edges", "program": "VASP 6.6.1, with our DFT code for the band edges and the permittivity, and pydefect 0.10.1 for the correction", "known_error": "Twenty-nine levels of Ti to Cu, nearly all in tetrahedral semiconductors, were 0.2 eV from measured ones on average, but both in gaps of over 3.5 eV were 0.8 too high; formation energies were 0.5 eV off for Schottky and Frenkel pairs, nearly all in halides, and a like calculation of neutral oxygen vacancies was 0.8 eV off."}, "notes": ["Charges from +4 to −2 were calculated, in a supercell of 60 atoms whose images lie 11.7 Å apart. There, at one mean-value k-point, away from Γ, VASP relaxed 31 defect structures with PBEsol, and then, with r²SCAN, the best at each charge that the defect held. A relaxation stops, often at its first step in the second functional, once it is predicted to gain under 4 meV more in the first or 8 meV in the second, and that gain is counted. One that runs out of steps may have up to 50 meV left. The size correction (after Kumagai and Oba) uses a static permittivity of 16 to 24 by axis.", "The band edges are HSE06's, by our DFT code, 2.8 eV apart. Aligned by the mean electrostatic potential, HSE06's valence-band top lies 0.24 eV below r²SCAN's, and its conduction-band bottom 0.06 eV above r²SCAN's, whose gap is 2.47 eV with the supercell's settings. These values leave out spin–orbit coupling, which narrows the ground state's gap by 0.19 eV. Unless it is said below, a deep level stays put while those edges move, so its depth changes by that edge's shift.", "The remaining notes are on the crystal's structure and ground state.", "The gap in r²SCAN is typically 20 to 30% too narrow, by our tests.", "With spin–orbit coupling a gap in r²SCAN is usually too narrow, so it needn't be nearer the real one than the gap without."], "caution": "Some of these results are doubtful; see the notes after them.", "structure": {"cell": {"a": 4.131, "c": 13.159}, "sites": [["La", "4e", 0, 0, 0.3409], ["O", "4d", 0, 0.5, 0.25], ["Te", "2a", 0, 0, 0]], "relaxed_in": "r²SCAN", "starting_structure": "a measured one from the Crystallography Open Database"}, "values": {"stable_charges": null, "transition_levels": null, "formation_energy_with_fermi_level_at_valence_band_top_eV": null, "formation_energy_with_fermi_level_in_mid_gap_eV": null}, "ground_state": {"method": "r²SCAN", "program": "our DFT code", "energy_above_hull_meV_per_atom": 0, "magnetic_order": "none"}, "notes_on_the_results": {"notes": ["The defect's levels aren't settled, since at a charge of +4 a run didn't finish or didn't settle.", "The study goes on without counting those runs of the defect, so none of the numbers below is settled. As the Fermi level rises through the gap, the defect's charge goes from 0 to −1. (0/−1) lies 1.03 eV above the valence-band top and 1.74 eV below the conduction-band bottom.", "At a charge of 0, with four unpaired electrons and 96% of the atoms' spin on one Mn, it has 4 O at 1.92 Å, where La had 4 O at 2.39 Å, and lies 1.1 Å off the site. At a charge of −1, with five unpaired electrons and 95% of the atoms' spin on one Mn, it has 4 O at 2.12 Å, where La had 4 O at 2.39 Å, and lies 0.7 Å off the site.", "Formation energy, not settled: 0.31 eV with the Fermi level in mid-gap (0.66 eV at the valence-band top and −1.08 eV at the conduction-band bottom), under the conditions of growth that favour the defect most, with chemical potentials, counted from the elements at 0 K, of −1.13 eV for Mn and −5.39 eV for La, in equilibrium with solid MnTe from the Materials Project, solid MnTe₂ from the Materials Project and solid LaMnO₃ from the Materials Project. Where the energy is below zero, the defect would form until it had moved the Fermi level.", "At a charge of 0 the defect can capture an electron from the conduction-band bottom, which frees 1.74 eV. Its luminescence isn't settled, since its levels aren't, so these numbers are only for information. The atoms then move, by 3.8 amu^½ Å in mass-weighted distance, and give 1.27 eV to phonons, so the emission peaks at 0.47 eV. Of that relaxation, 0.20 eV is the correction for the cell's size, mostly for the ions' polarisation beyond it. The motion and its forces are only those within the cell. By the forces that set off that motion, the phonons' mean energy is 53 meV, and so the Huang–Rhys factor is 24. That makes the band 0.61 eV wide at half its height in the cold, and 0.70 eV at 300 K. The two states' parabolas cross 0.04 eV up, which is the classical barrier to capture without light. Any error in HSE06's gap passes into these energies.", "At a charge of +4 and +1 at least one starting structure didn't settle, or rearranged the whole cell, and is left out. Where Mn has a partly filled d or f shell, its levels are less sure, since r²SCAN misplaces such a shell. Much of the conduction-band bottom lies on La, whose 4f levels r²SCAN misplaces, so the defect's levels are less sure than usual.", "Places off the site weren't searched at a charge of +4, and so small an ion may lie lower at one. Only the nearest neighbours are listed, so longer bonds may be left out."]}, "run_times": {"this_property": ["Our DFT code, r²SCAN single point (5 atoms, 100 k-points): 5 s on 4 vCPUs (AMD EPYC).", "Our DFT code, HSE06 single point with band energies (5 atoms, 147 k-points, bands at 4 k-points): 54 s on 16 vCPUs (AMD EPYC).", "Our DFT code, r²SCAN single point with band energies (5 atoms, 147 k-points, bands at 4 k-points): 6 s on 4 vCPUs (AMD EPYC).", "Our DFT code, r²SCAN DFPT Γ-point phonons, permittivity and Born charges with their ground state (5 atoms, 147 k-points, further k-points of its own for the field's response): 46 s on 4 vCPUs (AMD EPYC).", "pydefect, finite-size charge corrections, 30 runs: 2 to 3 s each on 4 vCPUs, summing to 68 s.", "Its runs, timed or not, include those on the perfect crystal, and any on an element, but not those behind its hull of competing phases."]}}